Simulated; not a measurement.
{"formula": "SrSiO3", "space_group": "C2/c", "property": "self-trapping of a carrier as a small polaron", "of": {"carrier": "electron"}, "method": {"name": "r²SCAN supercell at one k-point, searched from several distortions in PBEsol, with the carrier's self-interaction avoided by taking its energy from an orbital of the distorted, neutral cell and its forces from a run with a twentieth of it, and corrected for the cell's size", "program": "VASP 6.6.1, with our DFT code for the permittivities, and pydefect 0.10.1 for the correction", "known_error": "In 34 cases in oxides and halides, of which only three were free holes, it agreed with measurement on whether a carrier traps itself."}, "notes": ["A starting distortion around a single atom was calculated for Sr and Si, and for no other element.", "The remaining notes are on the crystal's structure and ground state.", "The gap in r²SCAN is typically 20 to 30% too narrow, by our tests."], "structure": {"cell": {"a": 12.346, "b": 7.152, "c": 10.892, "beta": 111.61}, "sites": [["Sr", "4c", 0.25, 0.25, 0], ["Sr", "8f", 0.0869, 0.2404, 0.4991], ["Si", "4e", 0, 0.8316, 0.25], ["Si", "8f", 0.1239, 0.4579, 0.2463], ["O", "4e", 0, 0.3686, 0.25], ["O", "8f", 0.0472, 0.0654, 0.8892], ["O", "8f", 0.1067, 0.3105, 0.7482], ["O", "8f", 0.127, 0.4079, 0.105], ["O", "8f", 0.2224, 0.4059, 0.3846]], "relaxed_in": "r²SCAN", "starting_structure": "a measured one from the Crystallography Open Database"}, "values": {"trapping_energy_eV": 0.0}, "ground_state": {"method": "r²SCAN", "program": "our DFT code", "energy_above_hull_meV_per_atom": 0, "magnetic_order": "none"}, "notes_on_the_results": {"notes": ["The supercell has 90 atoms, and its images lie 10.9 Å apart. In that cell, at one mean-value k-point, away from Γ, VASP relaxed five starting distortions with PBEsol, and then with r²SCAN the lowest that stayed localised and the likeliest that didn't. In r²SCAN, at that k-point, the undistorted cell's lowest empty orbital is 67% on O, 20% on Sr and 13% on Si, counting only what lies within spheres about the atoms, which would miss much of it if it is s-like. The electron's level is the energy of the lowest empty orbital of the distorted, neutral cell.", "A localised electron is only metastable, and costs 0.03 eV more than a free one at the conduction-band bottom. So the trapping energy is given as 0, though that cost is within this method's error. Its level lies 2.68 eV below that edge, and the distortion costs 2.71 eV.", "27% of its orbital is on one Si, with 54% in all on two O nearby. The Si's 4 bonds to O, of 1.59 to 1.67 Å, lengthen by 0.10 Å. The Si moves 0.31 Å relative to those neighbours.", "These energies already include pydefect's correction for the cell's small size, mostly for the ions' polarisation beyond it. It lowers the electron's energy by 0.44 eV and deepens its level by 0.87 eV, but those parts depend on the supercell, and only the totals belong to the crystal. The correction uses a high-frequency permittivity of 2.6 to 2.7 by axis, and a static permittivity of 6.4 to 7.6 by axis."]}, "run_times": {"this_property": ["Our DFT code, r²SCAN single point (30 atoms, 24 k-points): 13 s on 4 vCPUs (AMD EPYC).", "Our DFT code, r²SCAN DFPT Γ-point phonons, permittivity and Born charges with their ground state (30 atoms, 24 k-points, further k-points of its own for the field's response): 66 s on 16 vCPUs (AMD EPYC).", "pydefect, finite-size charge corrections, 3 runs: 2 to 4 s each on 4 vCPUs (Intel Xeon), summing to 9 s."]}}